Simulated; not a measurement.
{"formula": "HfSnO4", "space_group": "Cmmm", "property": "effective masses", "method": {"name": "r²SCAN without spin–orbit coupling or phonons, as the bare bands' conductivity masses, averaged over each edge's carriers at 300 K", "program": "The DFT code and BoltzTraP2 26.3.1", "known_error": "In our tests against HSE06 with spin–orbit coupling, r²SCAN's mean masses were 8% off for the electrons of 12 semiconductors and 13% off for the holes of nine, which were mostly too light."}, "notes": ["A carrier's mass is the harmonic mean over directions.", "The distance to the next band is the least at one k-point, among the states within 0.1 eV of the edge.", "The remaining notes are on the crystal's structure and ground state.", "The gap in r²SCAN is typically 20 to 30% too narrow, by our tests."], "structure": {"cell": {"a": 6.779, "b": 6.831, "c": 3.201}, "sites": [["Hf", "2a", 0, 0, 0], ["Sn", "2c", 0.5, 0, 0.5], ["O", "4h", 0.1957, 0, 0.5], ["O", "4i", 0, 0.3062, 0]], "relaxed_in": "r²SCAN", "starting_structure": "a calculated one, made by putting other elements into a structure from the Materials Project or the Crystallography Open Database and relaxing it with the learned potential PET-OMat"}, "values": {"electron_mass_mₑ": 0.37, "electron_masses_by_direction_mₑ": {"along c": 0.35, "along a": 0.35, "along b": 0.42}, "electron_density_of_states_mass_mₑ": 0.37, "effective_density_of_conduction_states_at_300_K_per_cm3": 5.5e+18, "conduction_bottom_at": "Γ", "distance_to_the_next_conduction_band_eV": 1.96, "hole_mass_mₑ": 1.8, "hole_masses_by_direction_mₑ": {"along b": 1.7, "along a": 1.7, "along c": 2.1}, "hole_density_of_states_mass_mₑ": 1.8, "effective_density_of_valence_states_at_300_K_per_cm3": 6e+19, "valence_top_at": "Γ", "distance_to_the_next_valence_band_eV": 0.52}, "ground_state": {"method": "r²SCAN", "program": "dft", "energy_above_hull_meV_per_atom": 26, "magnetic_order": "none"}, "run_times": {"this_property": ["r²SCAN single point with band energies, 6 runs (6 atoms, 128 k-points): from 5 s (bands at 48 k-points) to 7 s (bands at 320 k-points) on 4 vCPUs (AMD EPYC), summing to 40 s.", "BoltzTraP2, band interpolation and Boltzmann transport (6 atoms, 2 bands, 332 irreducible k-points): 25 s on 4 vCPUs (Intel Xeon).", "Together these used 4.3 vCPU-minutes."]}}